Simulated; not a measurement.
{"formula": "MgCd4Te5", "space_group": "R3m", "property": "lattice thermal conductivity", "of": {"temperature_K": 600}, "method": {"name": "the phonons' Boltzmann equation with three-phonon, four-phonon and isotope scattering, and wave-like tunnelling between branches, on forces from r²SCAN+rVV10", "program": "The DFT code, phono3py 4.13 and FourPhonon 1.3, with our own scripts for the force constants", "known_error": "In our tests near 300 K, some in PBEsol, crystals that were too anharmonic for this method or had imaginary modes came out at 0.3 to 4 times the measured value."}, "notes": ["Mg and Cd are ordered here on sites with like surroundings, over which a real sample may mix them at random. The conductivity is the ordered model's. Scattering by disorder is left out, so the disordered alloy's may be several times lower, above all where it mixes unlike masses.", "An element's sites are numbered in the order in which the structure lists them.", "Wavevectors q are in the reciprocal axes of the conventional cell.", "The values leave out spin–orbit coupling.", "The remaining notes are on the crystal's structure and ground state.", "The gap in r²SCAN+rVV10 is typically 20 to 30% too narrow, by our tests.", "With spin–orbit coupling a gap in r²SCAN+rVV10 is usually too narrow, so it needn't be nearer the real one than the gap without."], "caution": "Some of these results are doubtful; see the notes after them.", "structure": {"cell": {"a": 4.601, "c": 56.287}, "sites": [["Mg", "3a", 0, 0, 0], ["Cd", "3a", 0, 0, 0.1998], ["Cd", "3a", 0, 0, 0.3991], ["Cd", "3a", 0, 0, 0.6001], ["Cd", "3a", 0, 0, 0.7995], ["Te", "3a", 0, 0, 0.1496], ["Te", "3a", 0, 0, 0.3488], ["Te", "3a", 0, 0, 0.5499], ["Te", "3a", 0, 0, 0.7493], ["Te", "3a", 0, 0, 0.9504]], "relaxed_in": "r²SCAN+rVV10", "starting_structure": "a calculated one from the Alexandria database"}, "values": {"conductivity_W_per_m_K": null}, "ground_state": {"method": "r²SCAN+rVV10", "program": "dft", "energy_above_hull_meV_per_atom": 1, "magnetic_order": "none"}, "notes_on_the_results": {"notes": ["The conductivity isn't settled, since in displacements as large as thermal motion's at 600 K the cubic forces are 34.0% of the harmonic ones, and we trust force constants of the lattice at rest only up to 30%. Its phonons' widths are on average 5.9% of their frequencies. The fitted force constants give no imaginary phonon.", "The solution itself came to 1.71 W/(m K), as a mean over directions. That and the figures below may be far off, and count as no values. In our tests, crystals that were too anharmonic mostly came out at 0.4 to 0.9 times their measured conductivities, but CuI at 4 times. The force constants were fitted to the forces in 142 randomly displaced supercells, with Born charges found by perturbation theory with r²SCAN.", "By direction, the solution came to 1.81 W/(m K) in the plane of a and b, and 1.52 along c.", "The heat capacity is 1.19 MJ/(m³ K). In displacements as large as classical thermal motion's, the cubic forces are 34% of the harmonic ones. The strongest bonds set that figure, which says little of a loosely held atom. Over all the modes, most of which carry little heat, the phonons' widths are on average 5.9% of their frequencies, and would be 2.9% without four-phonon scattering. Four-phonon collisions make 41% of the scattering of those that carry the heat.", "Half of the heat is carried by phonons below 22 cm⁻¹, and nine tenths below 65, in a spectrum that reaches 277 and whose widest gap runs from 165 to 235. Half is carried by free paths of over 43 nm, in modes that hold 0.81% of the heat capacity. Half is carried by phonons that are faster than 1.6 km/s, and half by those that live longer than 31 ps. These medians follow whichever modes still carry the heat, so more scattering can raise them.", "By frequency, in steps of 10 cm⁻¹ from zero, the shares of the heat are 12, 31, 23, 10, 8, 5, 3, 2 and 2%, with 5% above 90. By branch, counted from the lowest at each wavevector, the first 6 carry 21, 23, 14, 4, 7 and 2%, and the other 24 together 29%.", "These are the 8 modes with the largest shares of the heat on this mesh of 867 wavevectors, each with its number of equivalent wavevectors, its frequency, speed and lifetime, and their joint share: branch 3 at q = (1/17, 0, 0), ×6, 17 cm⁻¹, 3.5 km/s, 77 ps, 8.0%; branch 2 at q = (1/17, 0, 0), ×6, 8 cm⁻¹, 1.7 km/s, 220 ps, 5.1%; branch 1 at q = (1/17, 0, 0), ×6, 7 cm⁻¹, 1.6 km/s, 180 ps, 3.9%; branch 2 at q = (0, 1/17, 1), ×6, 15 cm⁻¹, 1.9 km/s, 73 ps, 2.5%; branch 5 at q = (1/17, 0, 1), ×6, 25 cm⁻¹, 2.9 km/s, 31 ps, 2.4%; branch 5 at q = (0, 0, 1), a wave that triples the cell, ×2, 22 cm⁻¹, 3.5 km/s, 46 ps, 2.4%; branch 2 at q = (1/17, 1/17, 1), ×12, 17 cm⁻¹, 1.8 km/s, 56 ps, 2.4%; branch 1 at q = (1/17, 1/17, 1), ×12, 16 cm⁻¹, 1.7 km/s, 60 ps, 2.3%. The modes nearest Γ also stand for the longer waves that the mesh misses, so their shares, and those of the lowest frequencies, depend on the mesh. The four-phonon rates are sampled at random, so the lifetime and share of a mode that is scattered mostly that way can be far off.", "It would be 93% higher without four-phonon scattering, 1% higher with one isotope of each element, and 1% lower by relaxation times, which treat every collision as resisting the flow. The rise without four-phonon scattering is more than those collisions' share suggests, partly since it rests on modes with little other scattering, which are sampled coarsely. Tunnelling between modes gives 7% of it, or 0.13 W/(m K), which is left out of the shares of the heat above. Our own correction for the longest sound waves, which phono3py's mesh samples poorly, gives 12% of the conductivity. In grains of 100 nm, whose walls scatter every phonon, it is 1.11 W/(m K), or 65% as much. Of the heat in those grains, tunnelling aside, half is carried below 30 cm⁻¹ and nine tenths below 81, and the lowest three branches carry 43%. With the bulk crystal's tunnelling, the conductivity within such a grain is 1.21 W/(m K) along a, 1.21 along b and 0.90 along c. Tunnelling isn't calculated again for the mean values without four-phonon scattering, with one isotope of each element and in grains, but is held at 0.13 W/(m K).", "By the fitted force constants, the lowest optical mode at Γ is 20 cm⁻¹, moving the atoms mostly perpendicular to c, with 50% of its kinetic energy on Te (19% on Te4 and 16% on Te5) and 50% on Cd (19% on Cd2 and 16% on Cd3); and the lowest mode of the waves that double the cell, at q = (0, 0, 3/2), is 11 cm⁻¹, moving the atoms mostly perpendicular to c, with 52% of its kinetic energy on Te (20% on Te3 and 17% on Te1) and 48% on Cd (18% on Cd1 and 15% on Cd4). Under 40 cm⁻¹ the fit can be off by tens of cm⁻¹, and can hide a weak instability.", "At 600 K its phonons are strongly damped. Heat then also shifts their frequencies, which is left out, and can change the value by a third or more.", "A separate calculation of its harmonic spectrum, by frozen waves, found no imaginary mode at its own wavevectors."]}, "run_times": {"this_property": ["Drawing of randomly displaced supercells: 1 s on 4 vCPUs (Intel Xeon).", "r²SCAN+rVV10 single point, 142 runs: from 8 s (40 atoms, 4 k-points) to 74 s (50 atoms, 20 k-points) on 16 vCPUs, summing to 40 min.", "r²SCAN+rVV10 single point, 4 runs (30 atoms, 4 k-points): 20 to 22 s each on 4 vCPUs (AMD EPYC), summing to 84 s.", "r²SCAN DFPT permittivity and Born charges with their ground state (10 atoms, 100 k-points, further k-points of its own for the field's response): 88 s on 16 vCPUs (AMD EPYC).", "phono3py and FourPhonon, phonon Boltzmann transport with three-phonon scattering and randomly sampled four-phonon processes, after a fit of force constants to given forces (10 atoms, 867 three-phonon q-points): 3.4 min on 16 vCPUs (AMD EPYC).", "Together these used 12 vCPU-hours."]}}